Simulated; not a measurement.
{"formula": "Y2RhIr4B4", "space_group": "Fmmm", "property": "optical response and colour of a metal", "method": {"name": "r²SCAN", "program": "dft", "known_error": "In our tests on 21 metals, its reflectance near 633 nm missed the measured one by 4 percentage points in the median, but by 19 to 28 in copper, TiN and AuAl₂, and in an earlier test by 38 in VN."}, "notes": ["The spectrum is that of independent particles, without local fields or spin–orbit coupling. The free electrons' damping isn't calculated, but taken as 0.1 eV. The transitions between bands are smeared by 0.1 eV, and their lifetimes, which would smooth peaks and dips, are left out.", "A reflectance is a flat surface's at normal incidence, and the colour is that of its mirror reflection in daylight. They and ε are means over polarisations. The film is free-standing and has that mean ε, and the sunlight is AM1.5G. The sphere is far smaller than the wavelength, and a value for a range is a mean over photon energy.", "The lowest plasmon is taken as the first energy at which ε₁ rises through zero with an ε₂ under 2, or under 5 if that zero is sharp. The strongest peak of energy loss can lie far higher. Over 8 eV ε₁ often grazes zero, so the plasmon can be many eV wide, and another zero could have counted. Its energy hasn't been tested against measurement."], "structure": {"cell": {"a": 5.483, "b": 9.688, "c": 11.351}, "sites": [["Y", "8i", 0, 0, 0.3595], ["Rh", "4a", 0, 0, 0], ["Ir", "8e", 0.25, 0.25, 0], ["Ir", "8f", 0.25, 0.25, 0.25], ["B", "16m", 0, 0.1563, 0.1327]], "relaxed_in": "r²SCAN", "starting_structure": "a calculated one from the Open Quantum Materials Database"}, "values": {"unscreened_plasma_energy_of_free_electrons_eV": 3.09, "least_unscreened_plasma_energy_over_polarisations_eV": 2.43, "polarisation_of_plasmon_and_onset": "along b", "lowest_plasmon_eV": 17.18, "interband_onset_eV": null, "reflectance_percent": {"450 nm": 47, "550 nm": 51, "633 nm": 50, "650 nm": 50}, "permittivity_at_633_nm": {"ε1": 6.4, "ε2": 20}, "interband_ε2": {"0.5 eV": 23, "0.75 eV": 13, "1 eV": 23, "1.25 eV": 27, "1.5 eV": 24, "2 eV": 19, "3 eV": 12, "5 eV": 9.0}, "colour_CIELAB": {"L*": 76, "a*": -2, "b*": 4, "C*": 4}, "sunlight_absorbed_by_an_opaque_piece_percent": 49, "daylight_through_a_10_nm_film_percent": 23, "width_of_hyperbolic_range_eV": 0.0, "absorption_of_a_small_sphere_in_water_um2_per_um3": {"400 to 700 nm": 15, "700 to 1350 nm": 4.2}, "mean_interband_ε2_from_800_to_2500_nm": 22}, "ground_state": {"method": "r²SCAN", "program": "dft", "energy_above_hull_meV_per_atom": 20, "magnetic_order": "none"}, "notes_on_the_results": {"notes": ["The free electrons' plasma energy is 3.09 eV (2.4 along a, 3.8 along b and 2.9 along c). The plasmon is given for light polarised along b, where the crystal conducts best. That polarisation's ε₁ first rises through zero at 0.75 eV, but with an ε₂ of 15 that is too damped to count as a plasmon. The lowest zero that is sharp, or has little loss, is the plasmon at 17.18 eV.", "Up to 8 eV, the mean ε₂ of the transitions between bands has local peaks of 25 at 0.4 eV and 28 at 1.2 eV. For light polarised along b, the ε₂ of the transitions between bands is already over 1 at 0.3 eV, the lowest energy that is looked at, so no onset is given. A clear window, in which it stays under 1 just above the plasmon, is looked for only where the plasmon lies under 5 eV.", "At 633 nm, by axis, ε is 8.5 + 18i along a, −0.73 + 21i along b and 11 + 20i along c. Depending on the polarisation, it reflects 47% along a, 55% along b and 48% along c, a contrast of 7 points by the unrounded values.", "The absorption of a small sphere of it in water has no strong, clear peak between 0.5 and 5 eV, but rises to 37 μm² per μm³ by 5 eV. The sphere's plasmon needs ε₁ near −3.5 and a small ε₂.", "From 6.19 eV to 8 eV, the highest that is looked at, ε₁ is negative for one polarisation and positive for another, and that is the widest of several such stretches. But to count as hyperbolic it has to be larger in size than ε₂ in both, and no such range is 0.05 eV wide. Within that stretch it comes nearest at 7.09 eV, where ε is 0.69 + 6.2i along a, 1.6 + 7.7i along b and −1.6 + 7.5i along c."]}, "run_times": {"this_property": ["r²SCAN single point with independent-particle optics (11 atoms, 8×8×8 k-mesh, 144 bands, k·p interpolation between the k-points): 2.1 min on 4 vCPUs (AMD EPYC)."]}}